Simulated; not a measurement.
{"formula": "PdCu2Zn4", "space_group": "I4/mmm", "property": "relaxed structure and formation energy", "method": {"name": "r²SCAN", "program": "dft", "known_error": "On alloys and other crystals with few anions or none in our tests, it missed measured formation enthalpies by 0.05 eV per atom and volumes by 1.5% on average. Its competing phases and elements may have used any of our builds. Put on one zero, their energies agreed within 0.13 meV per atom in nine of ten, but about one magnetic run in fifty ended in another state."}, "notes": ["A learned potential took the relaxation's first steps, and DFT finished it. No distortion of lower symmetry was looked for, except any that an order of spins or orbitals brings, so the crystal may be unstable against one.", "The hull is built from a list of measured and predicted phases of these elements, in the same method. Most of those were relaxed by a learned potential and then loosely by DFT, which in a few left the potential's cell as it was.", "In our tests the cohesive energies of 22 transition metals missed by 0.4 eV per atom on average, and a compound carries its elements' errors in proportion.", "The states at the Fermi level are averaged over about 0.1 eV.", "The formation energy is relative to fcc Pd (ferromagnetic in r²SCAN, unlike the real metal; the moments lower that metal by about 10 meV per Pd atom), fcc Cu and hcp Zn.", "Our list of phases has no other structure of this formula, so none was compared."], "caution": "Some of these results are doubtful; see the notes after them.", "values": {"formation_energy_eV_per_atom": -0.166, "energy_above_hull_meV_per_atom": 93, "cohesive_energy_eV_per_atom": 2.71, "band_gap_eV": 0.0, "states_at_fermi_level_per_eV_per_atom": 0.3, "unenhanced_sommerfeld_coefficient_mJ_per_K2_per_mol_of_atoms": 0.7, "density_g_per_cm3": 8.19, "volume_Å3_per_atom": 14.34, "magnetic_order": "none", "dimensions_of_bonding": 3, "is_polar": false, "nearest_neighbours_Å": {"Cu–Zn": 2.54, "Pd–Zn": 2.54}, "neighbours": {"Pd": "8 Zn at 2.54 Å and 4 Cu at 2.99 Å [distorted cuboctahedron]", "Cu": "8 Zn at 2.54 Å, 2 Cu at 2.80 Å and 2 Pd at 2.99 Å [distorted cuboctahedron]", "Zn": "2 Pd at 2.54 Å, 4 Cu at 2.54 Å and 6 Zn (2 at 2.80 and 4 at 2.99 Å)"}, "lowest_mixture_of_other_formulas": [{"formula": "Cu5Zn8", "space_group": "I-43m", "share_of_atoms": 0.684, "formation_energy_eV_per_atom": -0.126, "structure_is_from": "the Materials Project"}, {"formula": "PdZn", "space_group": "P4/mmm", "share_of_atoms": 0.286, "formation_energy_eV_per_atom": -0.596, "structure_is_from": "the Materials Project"}, {"formula": "Cu3Zn", "space_group": "Pm-3m", "share_of_atoms": 0.03, "formation_energy_eV_per_atom": -0.076, "structure_is_by_analogy": true}], "energy_above_that_mixture_meV_per_atom": 93}, "structure": {"cell": {"a": 5.988, "c": 5.598}, "sites": [["Pd", "2a", 0, 0, 0], ["Cu", "4c", 0, 0.5, 0], ["Zn", "8f", 0.25, 0.25, 0.25]], "relaxed_in": "r²SCAN", "before_relaxation": {"source": "a calculated one from the Alexandria database", "space_group": "I4/mmm", "cell": {"a": 6.066, "c": 5.722}, "sites": [["Pd", "2a", 0, 0, 0], ["Cu", "4c", 0, 0.5, 0], ["Zn", "8f", 0.25, 0.25, 0.25]]}}, "notes_on_the_results": {"notes": ["In a separate calculation of its elastic constants at 0 K, a strain lowered the structure's energy, so it came out mechanically unstable. These values are for it undistorted.", "No lower state came from starting with parallel or opposed spins."]}, "run_times": {"relaxation_and_ground_state": ["The learned potential PET-MAD, first guess at the structure, which DFT may not use (7 atoms): 9 s on 4 vCPUs (Intel Xeon).", "r²SCAN single point, 10 runs: from 5 s (7 atoms, 7×7×7 k-mesh, light settings) to 22 s (14 atoms, 144 k-points, spin-polarised, light settings) on 4 vCPUs (AMD EPYC), summing to 95 s.", "r²SCAN single point (14 atoms, 180 k-points, spin-polarised, light settings): 14 s on 16 vCPUs (AMD EPYC).", "r²SCAN relaxation (7 atoms, 8×8×8 k-mesh, 5 steps): 10 s on 4 vCPUs (AMD EPYC).", "r²SCAN relaxation (7 atoms, 864 k-points, 8 steps): 8 s on 16 vCPUs (AMD EPYC).", "r²SCAN single point with band energies (7 atoms, 8×8×8 k-mesh, bands at 216 k-points): 18 s on 4 vCPUs (AMD EPYC).", "Together these used 15 vCPU-minutes."]}}